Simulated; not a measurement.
{"material": "amorphous SiO₂/largely crystalline HfO₂ with an oxide layer of 50% Pm and 50% Zr, at 3.6×10¹⁴ cations/cm²", "family": "thinner and thicker dipole layers between amorphous silica and largely crystalline hafnia", "design": {"dopant": "Pm", "codopant": "Zr", "share": 50, "cations": 4}, "added_cations_1e14_per_cm2": {"Pm": 1.81, "Zr": 1.81}, "method": "Learned potentials made this structure. NEP89 quenched the two films, and PET-MAD relaxed them, and then, with every mass set to 25 u, melted the middle of the stack at 5000 K, held it at 3200 K for 4.5 ps, cooled it to 1400 K in 9 ps and then to 100 K, and relaxed it. r²SCAN in our DFT code at 500 eV (PAW, Γ point, dipole correction) then relaxed it for up to 12 steps, towards 0.12 eV/Å. Atoms tagged 0 stayed where the potentials put them, and those tagged 2 moved as one body. The undoped stacks' and crystalline oxides' values were calculated beforehand in our DFT code, with the same PAW files. A threshold shift is the vacuum step of a blank, which is the same stack with a layer of HfO₂, less this stack's. The learned potential is poor for open 4f shells, so it melted La in place of Pm, and only the DFT relaxation tells the two apart. There Pm is trivalent, with its 4f electrons held in the core, so their levels are left out of the gap. The blank's layer has as many cations as this one. What HSE06 adds to the blank is taken from a blank with eight. No cell was tested for whether bonds still join the silica to the hafnia.", "check_against_measurements": "At this dose the method failed its check. With La, Al and Y, mean shifts from the blank were 0.165 V off, where predicting no shift gives 0.166, though the three came out in the measured order. From the stack with no layer, which wasn't the check's zero, they were 0.05 V off. The measured values were interpolated or scaled from other doses, and the other elements and quantities are unchecked at this one. No measured shift was compared for Pm. No measured shift was compared for Zr.", "limits": "There is no silicon channel, gate metal or fixed charge, and the layer was put at the interface by hand. The potentials have no explicit long-range electrostatics. PET-MAD's energies favour large dipoles more than r²SCAN's do, so it probably exaggerates differences between layers. The slab's free faces can set its gap. The melt's height is fixed by an assumed volume for each oxide, which the added thickness mostly repeats.", "note": "This is one small glass. Its step scatters from glass to glass by 0.6 to 1.2 V, depending on the layer, so only the mean of many is a prediction. A state's shares are as our DFT code divides it among the atoms, and another division would give other shares.", "caution": "Some of these results are doubtful; see the notes after them.", "zero_of_the_shifts": "The blank only adds HfO₂ to HfO₂, which should shift nothing, yet its vacuum step lies 0.21 ± 0.05 V from that of the stack with no layer, for an unknown cause. So the zero of these shifts is unsure by about that much, and those from the blank were mostly more negative than the measured ones.", "threshold_shift_of_all_cells_V": {"mean": -0.258, "standard_error": 0.069, "cells": 127, "mean_from_the_stack_with_no_layer": -0.045}, "r2SCAN": {"vacuum_step_hafnia_less_silica_eV": -0.508, "slab_gap_eV": 3.742, "highest_filled_state_shares": {"O": 0.96, "Si": 0.0, "Hf": 0.04, "Pm": 0.0, "Zr": 0.0}, "lowest_empty_state_shares": {"O": 0.33, "Si": 0.01, "Hf": 0.16, "Pm": 0.1, "Zr": 0.4}, "threshold_shift_V": -1.361, "largest_force_left_eV_per_angstrom": 0.323, "dopants": {"Pm": {"effective_coordination_number": 4.93, "oxygen_bond_angstrom": 2.366, "share_of_its_oxygens_on_Si": 0.27, "share_of_its_oxygens_on_Hf": 0.82}, "Zr": {"effective_coordination_number": 5.3, "oxygen_bond_angstrom": 2.111, "share_of_its_oxygens_on_Si": 0.27, "share_of_its_oxygens_on_Hf": 0.82}}, "Si_O_Si_bridges": 44, "oxygens_on_one_Si": 8, "O_O_bonds": 0}, "structure_from_the_learned_potentials": {"cell_angstrom": [10.5, 10.5, 28.0], "elements": "O O O O Si O O Si Si Si O O Si O O O O Si Si O O O O O Si Si O Si O O O O O Si Si Si O Si Si Si Si O O O O O O Si O O O O O O O O O O Si Si Si O O Si O O Si O O O Si O O O Hf O O Hf O O O Hf O O Hf O Hf Hf O O O O Hf Hf Hf O O O Hf Hf O O O O O O O Hf Hf Hf Hf O O Hf Hf O O O O Hf O O Hf Hf O Hf O Hf O O O Hf O O O O O O Hf O O O O O O O Pm Zr Pm O Zr O O O O", "tags": "01001011111001110110111010011010100000000111001001101010000100000110111021211212122221222112111221122222221111111222111112112112121212122222121111111111111", "positions_angstrom": [[6.782, 2.084, 7.546], [9.545, 8.572, 10.55], [2.41, 1.189, 8.344], [6.141, 0.869, 5.306], [1.298, 6.105, 12.113], [6.708, 7.78, 6.575], [5.155, 7.525, 12.369], [10.188, 9.988, 11.118], [10.226, 5.208, 9.836], [5.718, 8.986, 12.891], [1.879, 3.076, 11.753], [4.824, 8.987, 5.427], [7.979, 6.825, 6.993], [5.642, 1.73, 12.277], [4.892, 6.108, 9.922], [10.093, 3.758, 10.618], [10.348, 5.186, 8.228], [2.436, 0.276, 9.759], [8.472, 7.49, 9.93], [9.706, 1.882, 7.949], [1.157, 0.163, 10.785], [7.093, 8.658, 13.716], [0.91, 6.086, 10.527], [5.014, 4.557, 7.743], [5.271, 0.74, 11.08], [10.426, 5.354, 6.613], [1.465, 5.712, 6.161], [0.342, 3.454, 12.08], [2.372, 9.258, 9.198], [2.702, 5.34, 8.439], [8.881, 5.964, 10.302], [10.083, 3.88, 6.056], [10.002, 2.387, 12.935], [9.359, 0.531, 8.783], [7.016, 2.098, 5.933], [4.957, 0.007, 6.035], [5.346, 5.989, 5.485], [6.513, 0.741, 8.403], [1.21, 9.049, 8.067], [5.143, 7.518, 6.094], [9.977, 2.309, 6.402], [6.984, 7.578, 10.534], [10.162, 9.763, 12.716], [0.351, 4.946, 12.818], [9.336, 6.486, 6.117], [7.905, 10.429, 8.422], [3.698, 0.674, 10.673], [2.366, 6.455, 7.312], [0.948, 1.643, 6.067], [5.806, 9.782, 11.477], [6.111, 1.294, 9.835], [7.331, 5.355, 7.182], [1.101, 7.526, 12.844], [8.602, 1.874, 5.593], [3.869, 3.811, 10.251], [1.222, 7.476, 7.857], [6.362, 3.542, 5.533], [3.753, 7.246, 6.958], [2.174, 0.802, 6.747], [5.85, 6.565, 11.181], [5.979, 4.816, 6.463], [10.334, 9.829, 8.342], [5.356, 10.391, 7.632], [4.13, 4.898, 9.06], [1.809, 9.721, 6.719], [4.156, 3.511, 12.972], [3.236, 3.996, 11.767], [3.577, 0.885, 5.927], [9.294, 0.676, 10.409], [6.517, 5.272, 11.911], [0.14, 8.513, 13.755], [8.545, 7.534, 8.313], [7.605, 5.612, 20.867], [0.916, 0.952, 16.712], [2.353, 6.731, 21.164], [5.318, 9.11, 18.108], [3.908, 0.984, 16.838], [9.355, 1.479, 21.165], [9.31, 1.044, 18.993], [7.603, 8.138, 20.675], [5.832, 5.922, 15.702], [4.103, 4.147, 22.264], [4.095, 2.89, 20.681], [5.854, 8.103, 22.627], [2.353, 1.482, 21.165], [6.948, 8.357, 16.225], [5.856, 6.729, 21.159], [4.103, 9.396, 22.262], [2.356, 5.297, 22.694], [10.337, 8.929, 17.818], [0.868, 9.443, 14.841], [0.6, 8.137, 20.678], [7.056, 10.459, 15.179], [2.493, 2.364, 16.514], [4.124, 0.132, 18.562], [5.857, 5.295, 22.687], [0.602, 2.888, 20.682], [8.854, 0.459, 14.741], [9.56, 4.294, 16.109], [5.855, 1.48, 21.164], [9.354, 2.852, 22.635], [2.351, 8.104, 22.633], [5.854, 0.044, 22.69], [2.355, 0.046, 22.691], [4.103, 0.365, 20.871], [7.603, 2.888, 20.679], [6.476, 3.86, 17.936], [0.736, 0.124, 18.498], [7.781, 5.396, 18.607], [0.78, 4.824, 18.746], [1.554, 7.648, 17.505], [1.999, 6.476, 19.017], [8.127, 2.899, 16.41], [0.604, 9.393, 22.262], [7.604, 9.392, 22.26], [9.355, 0.042, 22.692], [6.15, 6.616, 18.779], [2.368, 1.234, 19.084], [7.95, 4.676, 14.534], [6.251, 3.892, 15.926], [7.38, 0.393, 17.1], [7.605, 0.363, 20.873], [5.198, 7.392, 17.128], [4.396, 1.852, 14.062], [9.353, 8.101, 22.63], [7.64, 2.042, 18.249], [6.364, 1.999, 14.758], [7.606, 4.146, 22.26], [5.877, 1.299, 19.056], [9.353, 5.295, 22.689], [5.129, 10.123, 13.982], [0.605, 4.144, 22.266], [0.457, 3.057, 15.5], [5.853, 2.855, 22.632], [2.366, 9.326, 18.341], [0.605, 0.361, 20.872], [0.606, 5.61, 20.873], [2.353, 2.854, 22.637], [9.356, 6.729, 21.16], [4.095, 8.14, 20.677], [9.379, 3.99, 18.293], [4.103, 5.614, 20.872], [8.246, 5.969, 16.728], [0.473, 5.749, 16.97], [4.31, 3.259, 15.66], [2.051, 3.654, 17.942], [8.035, 8.968, 18.423], [7.641, 6.88, 14.92], [7.456, 3.372, 12.572], [9.24, 6.649, 19.128], [0.294, 1.007, 14.662], [2.44, 1.55, 14.495], [3.316, 7.372, 16.647], [9.475, 7.556, 14.38], [2.824, 5.548, 12.106]]}, "structure_after_r2SCAN": {"cell_angstrom": [10.5, 10.5, 28.0], "elements": "O O O O Si O O Si Si Si O O Si O O O O Si Si O O O O O Si Si O Si O O O O O Si Si Si O Si Si Si Si O O O O O O Si O O O O O O O O O O Si Si Si O O Si O O Si O O O Si O O O Hf O O Hf O O O Hf O O Hf O Hf Hf O O O O Hf Hf Hf O O O Hf Hf O O O O O O O Hf Hf Hf Hf O O Hf Hf O O O O Hf O O Hf Hf O Hf O Hf O O O Hf O O O O O O Hf O O O O O O O Pm Zr Pm O Zr O O O O", "tags": "01001011111001110110111010011010100000000111001001101010000100000110111021211212122221222112111221122222221111111222111112112112121212122222121111111111111", "positions_angstrom": [[6.782, 2.084, 7.546], [9.532, 8.594, 10.562], [2.41, 1.189, 8.344], [6.141, 0.869, 5.306], [1.384, 5.969, 12.078], [6.708, 7.78, 6.575], [5.249, 7.292, 12.372], [10.203, 9.993, 11.116], [10.252, 5.205, 9.821], [5.597, 8.879, 12.662], [1.787, 3.001, 11.58], [4.824, 8.987, 5.427], [7.979, 6.825, 6.993], [5.793, 1.385, 12.315], [4.844, 6.14, 9.861], [10.025, 3.732, 10.504], [10.348, 5.186, 8.228], [2.422, 0.303, 9.755], [8.489, 7.495, 9.932], [9.706, 1.882, 7.949], [1.134, 0.198, 10.747], [7.093, 8.783, 13.276], [1.022, 5.961, 10.487], [5.014, 4.557, 7.743], [5.212, 0.638, 11.036], [10.426, 5.354, 6.613], [1.465, 5.712, 6.161], [0.273, 3.423, 11.943], [2.371, 9.276, 9.2], [2.702, 5.34, 8.439], [8.972, 6.017, 10.339], [10.083, 3.88, 6.056], [9.828, 2.409, 12.754], [9.359, 0.531, 8.783], [7.016, 2.098, 5.933], [4.957, 0.007, 6.035], [5.346, 5.989, 5.485], [6.513, 0.741, 8.403], [1.21, 9.049, 8.067], [5.143, 7.518, 6.094], [9.977, 2.309, 6.402], [6.986, 7.504, 10.497], [10.352, 9.71, 12.709], [0.354, 4.865, 12.747], [9.336, 6.486, 6.117], [7.905, 10.429, 8.422], [3.643, 0.79, 10.674], [2.366, 6.455, 7.312], [0.948, 1.643, 6.067], [5.452, 9.564, 11.208], [6.088, 1.258, 9.837], [7.331, 5.355, 7.182], [1.183, 7.411, 12.744], [8.602, 1.874, 5.593], [3.88, 3.757, 10.182], [1.222, 7.476, 7.857], [6.362, 3.542, 5.533], [3.753, 7.246, 6.958], [2.174, 0.802, 6.747], [5.884, 6.425, 11.083], [5.979, 4.816, 6.463], [10.334, 9.829, 8.342], [5.356, 10.391, 7.632], [4.13, 4.898, 9.06], [1.809, 9.721, 6.719], [4.135, 3.128, 12.787], [3.216, 3.803, 11.693], [3.577, 0.885, 5.927], [9.276, 0.667, 10.416], [6.504, 5.054, 11.64], [0.105, 8.29, 13.62], [8.545, 7.534, 8.313], [7.483, 5.897, 20.27], [0.668, 0.99, 16.329], [2.231, 7.016, 20.566], [5.174, 9.187, 17.495], [3.755, 0.926, 16.166], [9.233, 1.764, 20.567], [9.262, 1.342, 18.487], [7.481, 8.423, 20.077], [5.63, 5.892, 15.237], [3.981, 4.432, 21.666], [3.973, 3.176, 20.083], [5.731, 8.389, 22.029], [2.231, 1.767, 20.568], [6.762, 8.304, 15.686], [5.733, 7.015, 20.561], [3.98, 9.681, 21.664], [2.234, 5.582, 22.096], [10.089, 9.075, 17.414], [0.75, 8.926, 14.931], [0.478, 8.422, 20.08], [6.966, 10.414, 14.798], [2.229, 2.474, 16.36], [4.001, 0.186, 17.97], [5.734, 5.58, 22.09], [0.479, 3.173, 20.085], [8.716, 0.461, 14.294], [9.424, 4.414, 15.629], [5.732, 1.765, 20.566], [9.232, 3.137, 22.038], [2.229, 8.389, 22.036], [5.731, 0.329, 22.093], [2.232, 0.331, 22.094], [3.981, 0.65, 20.274], [7.481, 3.173, 20.082], [6.346, 3.908, 17.48], [0.533, 0.141, 18.108], [7.645, 5.396, 18.137], [0.644, 5.192, 18.181], [1.38, 7.901, 16.723], [1.847, 6.796, 18.408], [8.044, 2.936, 15.948], [0.481, 9.678, 21.665], [7.482, 9.677, 21.663], [9.232, 0.328, 22.094], [6.081, 6.763, 18.227], [2.257, 1.483, 18.366], [7.769, 4.627, 14.098], [5.982, 3.877, 15.546], [7.432, 0.252, 16.708], [7.482, 0.648, 20.276], [5.014, 7.437, 16.573], [4.163, 1.545, 14.084], [9.231, 8.386, 22.032], [7.534, 1.986, 17.677], [6.148, 1.878, 14.71], [7.483, 4.431, 21.662], [5.692, 1.415, 18.442], [9.23, 5.58, 22.092], [4.916, 9.884, 13.797], [0.482, 4.429, 21.669], [0.415, 3.136, 15.215], [5.73, 3.14, 22.034], [2.206, 9.49, 17.77], [0.482, 0.646, 20.275], [0.484, 5.895, 20.276], [2.23, 3.14, 22.039], [9.234, 7.014, 20.563], [3.973, 8.425, 20.08], [9.308, 4.204, 17.732], [3.981, 5.899, 20.275], [8.056, 6.022, 16.22], [0.327, 5.976, 16.343], [4.034, 3.263, 15.423], [1.974, 3.986, 17.522], [7.869, 8.731, 17.778], [7.407, 6.8, 14.379], [7.366, 3.134, 12.404], [9.114, 6.758, 18.545], [0.146, 1.109, 14.399], [2.151, 1.384, 14.097], [3.181, 7.5, 16.01], [9.298, 7.364, 13.885], [2.881, 5.351, 12.137]]}, "notes_on_the_results": {"known_limit": "Where our DFT code holds a lanthanide's 4f shell in the core, it uses pslibrary's PAW files with an added f projector. That projector was set by agreement with VASP, so a repeat in VASP isn't wholly independent. "}, "run_times": ["melt and quench of 2 cells with the learned potential PET-MAD, 64 runs (155 atoms): 2,363 to 4,359 s each on 4 vCPUs (AMD EPYC, Intel Xeon).", "r²SCAN relaxation in our DFT code, 127 runs (155 atoms): 109 to 729 s each on 16 vCPUs (AMD EPYC, Intel Xeon).", "HSE06 single point in our DFT code, 4 runs (155 atoms): 402 to 594 s each on 16 vCPUs (AMD EPYC)."]}